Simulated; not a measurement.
{"formula": "Ba2YInO5", "space_group": "Cmc2_1", "property": "spin–orbit splittings at the band edges", "method": {"name": "r²SCAN with spin–orbit coupling", "program": "dft", "known_error": "In our tests on 11 semiconductors with no atom heavier than tellurium, r²SCAN's split-off energies were typically 5% under the measured ones (in Carrier and Wei, arXiv:cond-mat/0403409), while its gaps are usually too narrow, and its spin splittings have had only one test against measurement (Sakano et al., arXiv:1205.3005)."}, "notes": ["The bands, and so the gap, were made self-consistent with spin–orbit coupling, with no atom moved.", "The remaining notes are on the crystal's structure and ground state.", "The gap in r²SCAN is typically 20 to 30% too narrow, by our tests."], "values": {"r²SCAN_gap_without_the_coupling_eV": 3.08, "r²SCAN_gap_with_the_coupling_eV": 3.08, "valence_top_at": "Γ", "conduction_bottom_at": "Γ", "valence_spin_splitting_meV": 0, "valence_spin_splitting_coefficient_α_eV_Å": "under 0.05", "conduction_spin_splitting_meV": 0, "conduction_spin_splitting_coefficient_α_eV_Å": "under 0.05"}, "structure": {"cell": {"a": 3.579, "b": 14.394, "c": 11.633}, "sites": [["Ba", "4a", 0, 0.1033, 0], ["Ba", "4a", 0, 0.1434, 0.3968], ["Y", "4a", 0, 0.2171, 0.6766], ["In", "4a", 0, 0.4766, 0.2319], ["O", "4a", 0, 0.055, 0.6467], ["O", "4a", 0, 0.2782, 0.0497], ["O", "4a", 0, 0.3186, 0.2963], ["O", "4a", 0, 0.3722, 0.6927], ["O", "4a", 0, 0.4912, 0.9044]], "relaxed_in": "r²SCAN", "starting_structure": "a calculated one from the Alexandria database"}, "ground_state": {"method": "r²SCAN", "program": "dft", "energy_above_hull_meV_per_atom": 41, "magnetic_order": "none"}, "notes_on_the_results": {"notes": ["Without the coupling, neither edge is a threefold level that lies clear of the other bands, so no split-off energy is given.", "Spins at the valence edge: the band's two branches lie within 1 meV of each other. Near Γ they have no splitting that is linear in k, or one with a coefficient under 0.05 eV Å. The fit gives about 0.025, which is too small to be resolved here.", "Spins at the conduction edge: the band's two branches lie within 1 meV of each other. Near Γ they have no splitting that is linear in k, or one with a coefficient under 0.05 eV Å. The fit gives about 0.022, which is too small to be resolved here."]}, "run_times": {"this_property": ["r²SCAN+SOC single point with band energies (18 atoms, 40 k-points, with a search for the band edges over many further k-points): 89 s on 16 vCPUs (AMD EPYC)."]}}